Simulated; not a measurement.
{"material": "In on AlGaSb₂(001)", "family": "semiconductors under one contact", "design": {"semiconductor": "AlGaSb2", "face": "(001)", "contact": "In"}, "name": "In on AlGaSb₂(001)", "semiconductor": "AlGaSb2", "semiconductor_face": "(001)", "contact": "In", "contact_structure": "body-centred tetragonal", "contact_space_group": "I4/mmm", "spin": "none, so any magnetic order is left out", "terminating_element": null, "segregated_element": null, "method": "Periodic cells of alternating semiconductor and contact, each with two interfaces and its own orientation of the contact, which takes the strain. The learned potential PET-MAD chose each cell's endings and arrangement. Our DFT code then relaxed all but the semiconductor's middle in r²SCAN (PAW, 480 eV). A barrier joins r²SCAN's Fermi level to the bulk's HSE06 band edges through the electrostatic potential in that middle, with spin–orbit coupling in the valence edge. It and the interface energy are means of the cell's two interfaces. The interface energy is against the bulk semiconductor and the strained contact, whose strain energy is the learned potential's, at the chemical potentials given, which are in the middle of any range that is left free, and against the pure element for any added atoms. That with no reservoir has each cell at the potentials that favour it least, of those that the two crystals allow with the difference between the two mixed elements held as given. A relaxation has settled once its forces are under 0.12 eV/Å and the next step promises under 0.03 eV, or once they are under 0.35 eV/Å and two steps have gained under 0.03 eV.", "check_against_measurements": {"summary": "The calculated electron barriers were compared with 84 published values, for cleanly laid metals and a few silicides on 16 semiconductors, and their difference between two semiconductors under one contact was 0.42 eV off (root mean square), or 0.38 eV without two partly finished cases. Diamond, SiC, GaN and ZnO were then set aside, as their barriers had been 0.6 to 1.2 eV off in separate checks of changing the contact, and on the other eleven it was 0.30 eV off, against 0.58 eV for predicting none, with barriers that were 0.16 eV too low on average, and nearly 0.4 eV on ZnS, ZnTe and CdTe. The difference between two contacts on one III–V crystal was worse than predicting none, and so was that between two nitrides or other such compounds on Si or Ge. On Ge, counting a later comparison, six of the seven contacts that were calculated under 0.35 eV measure 0.49 to 0.60. The ordered alloys, InAs, GaSb, AlSb, AlP, BP, BAs, BeTe, CdSe, the polar faces of CdS, compound contacts on any of these but Si and Ge, hole barriers, interface energies and the effect of changing the face are unchecked.", "properties": {"electron barrier": {"bar": "missed, with an error in a change of 0.42 eV, against a bar of 0.40 and 1.50 for predicting no change, once two partly finished cases are counted", "least_change_taken_as_resolved": "0.45 eV"}}, "failed": {"a barrier's change between two contacts on one III–V crystal": "an error in a change of 0.22 eV, against a bar of 0.40 and 0.17 for predicting no change", "a barrier's change between two nitrides or other such compounds on Si or Ge": "an error in a change of 0.36 eV, against a bar of 0.40 and 0.26 for predicting no change"}}, "notes": ["every interface is clean and at 0 K; the search lets the outer 3 to 4 Å of each crystal mix, which for a reactive metal can take up most or all of the contact, as that may be only 11 Å thick", "the search is short and can miss the lowest arrangement, and the barriers have no image lowering or band bending", "the k-mesh is shifted to leave out the zone's centre, so states at a band's very edge aren't sampled; a negative barrier means that the Fermi level lies in the band, and its size is rough", "VASP supplied the band edges' small steps from the k-mesh to the true extrema, and the spin–orbit shift", "the two mixed elements' chemical potentials differ as the energies of formation of AlSb and GaSb do, or as nearly as the contact allows", "AlGaSb₂ is an ordered crystal, which stands for the alloy with equal parts", "a parent compound's calculated gap is 0.2 to 0.4 eV too narrow, so this crystal's is probably narrower than the real alloy's"], "caution": "Some of these results are doubtful; see the notes after them.", "electron_barrier_eV": 0.64, "hole_barrier_eV": 0.21, "hse06_band_gap_eV": 0.85, "interface_energy_J_per_m2": 0.28, "interface_energy_with_no_reservoir_J_per_m2": 0.39, "values_are": "means over the cells", "cells_without_a_result": 0, "barrier_standard_error_eV": 0.07, "barrier_standard_error_is": "from the 0.14 eV by which such a contact's cells usually scatter", "chemical_potentials_against_the_elements_eV": {"Al": -0.3, "Ga": -0.23, "Sb": -0.23, "In": 0.0}, "cells": [{"contact_face": "(101)", "contact_strains_percent": [3.4, -5.0], "area_angstrom2": 38.0, "formula": "Al8Ga8In21Sb19", "electron_barrier_eV": 0.67, "hole_barrier_eV": 0.18, "interface_energy_J_per_m2": 0.35, "k_mesh": [4, 4, 1], "largest_force_eV_per_angstrom": 0.087, "relaxation_settled": true, "thickest_mixed_layer_angstrom": 1.6, "contact_atoms": 21, "contact_atoms_over_3.6_angstrom_from_the_semiconductors": 15, "structure_from_the_learned_potential": {"lattice_angstrom": [[4.358, 4.358, 0.0], [-4.358, 4.358, 0.0], [-1.662, 1.21, 43.0]], "species": ["In", "In", "In", "In", "In", "In", "Sb", "Sb", "Al", "Al", "Sb", "Sb", "Ga", "Ga", "Sb", "Sb", "Al", "Al", "Sb", "Sb", "Ga", "Ga", "Sb", "Sb", "Al", "Al", "Sb", "Sb", "Ga", "Ga", "Sb", "Sb", "Al", "Al", "Sb", "Sb", "Ga", "Ga", "Sb", "Sb", "In", "In", "Sb", "In", "In", "In", "In", "In", "In", "In", "In", "In", "In", "In", "In", "In"], "cartesian_positions_angstrom": [[-0.602, 0.528, -16.572], [-1.738, 5.763, -16.455], [0.609, 3.609, -16.495], [-2.691, 2.646, -16.504], [0.012, 5.07, -13.985], [0.038, 8.03, -13.992], [2.199, 4.36, -12.317], [-2.161, 4.365, -12.295], [-2.108, 2.18, -10.777], [2.106, 2.186, -10.777], [0.001, 6.539, -9.29], [-0.001, 2.179, -9.167], [0.0, -0.03, -7.693], [-0.001, 4.39, -7.693], [2.179, 4.358, -6.152], [-2.179, 4.358, -6.152], [2.179, 2.179, -4.608], [2.179, 6.537, -4.608], [0.0, 6.537, -3.064], [0.0, 2.179, -3.064], [0.0, 0.0, -1.532], [0.0, 4.358, -1.532], [2.179, 4.358, 0.0], [-2.179, 4.358, 0.0], [2.179, 2.179, 1.544], [2.179, 6.537, 1.544], [0.0, 6.537, 3.088], [0.0, 2.179, 3.088], [0.0, 0.0, 4.62], [0.0, 4.358, 4.62], [2.179, 4.358, 6.152], [-2.179, 4.358, 6.152], [2.183, 2.179, 7.692], [2.168, 6.536, 7.693], [-0.003, 2.201, 9.217], [-0.005, 6.504, 9.248], [-4.348, 4.369, 10.716], [0.002, 4.334, 10.839], [2.243, 4.361, 12.295], [-2.234, 4.358, 12.31], [2.012, 6.531, 14.078], [-2.068, 6.552, 14.081], [-0.038, 2.779, 15.647], [-0.027, 5.685, 15.877], [-1.91, 3.907, 18.14], [0.221, 1.551, 18.298], [-0.958, 7.196, 18.308], [1.499, 5.163, 18.415], [-0.084, 3.82, 20.771], [1.02, 7.127, 20.953], [2.132, 1.707, 21.011], [3.219, 4.946, 21.287], [-1.007, 2.902, 23.707], [0.145, 6.013, 23.721], [1.223, 0.746, 23.814], [2.352, 3.875, 24.033]]}, "structure_relaxed_in_r2scan": {"lattice_angstrom": [[4.358, 4.358, 0.0], [-4.358, 4.358, 0.0], [-1.628, 1.1, 42.768]], "species": ["In", "In", "In", "In", "In", "In", "Sb", "Sb", "Al", "Al", "Sb", "Sb", "Ga", "Ga", "Sb", "Sb", "Al", "Al", "Sb", "Sb", "Ga", "Ga", "Sb", "Sb", "Al", "Al", "Sb", "Sb", "Ga", "Ga", "Sb", "Sb", "Al", "Al", "Sb", "Sb", "Ga", "Ga", "Sb", "Sb", "In", "In", "Sb", "In", "In", "In", "In", "In", "In", "In", "In", "In", "In", "In", "In", "In"], "cartesian_positions_angstrom": [[-0.748, 0.01, -16.65], [-2.225, 5.817, -16.124], [0.464, 4.144, -16.715], [-2.335, 2.609, -16.358], [0.019, 5.068, -13.931], [0.087, 8.002, -13.926], [2.225, 4.354, -12.305], [-2.129, 4.345, -12.23], [-2.103, 2.157, -10.728], [2.122, 2.186, -10.744], [0.005, 6.535, -9.254], [0.012, 2.176, -9.144], [0.005, -0.03, -7.676], [-0.002, 4.384, -7.677], [2.179, 4.358, -6.152], [-2.179, 4.358, -6.152], [2.179, 2.179, -4.608], [2.179, 6.537, -4.608], [0.0, 6.537, -3.064], [0.0, 2.179, -3.064], [0.0, 0.0, -1.532], [0.0, 4.358, -1.532], [2.179, 4.358, 0.0], [-2.179, 4.358, 0.0], [2.179, 2.179, 1.544], [2.179, 6.537, 1.544], [0.0, 6.537, 3.088], [0.0, 2.179, 3.088], [0.0, 0.0, 4.62], [0.0, 4.358, 4.62], [2.179, 4.358, 6.152], [-2.179, 4.358, 6.152], [2.19, 2.181, 7.682], [2.171, 6.539, 7.681], [0.001, 2.22, 9.203], [0.002, 6.528, 9.225], [-4.349, 4.393, 10.677], [0.01, 4.358, 10.796], [2.249, 4.379, 12.258], [-2.231, 4.382, 12.254], [2.086, 6.568, 14.012], [-2.08, 6.564, 14.02], [-0.002, 2.774, 15.63], [0.014, 5.709, 15.837], [-1.703, 4.006, 18.583], [0.099, 1.382, 18.215], [-1.336, 7.126, 18.396], [1.392, 5.47, 18.468], [0.528, 3.477, 20.667], [0.69, 7.68, 21.177], [2.626, 1.378, 21.34], [2.932, 5.547, 21.334], [-1.638, 3.102, 23.871], [0.503, 5.304, 23.306], [0.636, 1.086, 23.678], [2.757, 3.299, 23.941]]}}, {"contact_face": "(001)", "contact_strains_percent": [0.2, 0.2], "area_angstrom2": 95.0, "formula": "Al20Ga20In46Sb45", "electron_barrier_eV": 0.6, "hole_barrier_eV": 0.25, "interface_energy_J_per_m2": 0.27, "k_mesh": [4, 4, 1], "largest_force_eV_per_angstrom": 0.05, "relaxation_settled": true, "thickest_mixed_layer_angstrom": 0.0, "contact_atoms": 46, "contact_atoms_over_3.6_angstrom_from_the_semiconductors": 36, "structure_from_the_learned_potential": {"lattice_angstrom": [[4.358, 8.716, 0.0], [-8.716, 4.358, 0.0], [0.063, 4.052, 40.021]], "species": ["In", "In", "In", "In", "In", "In", "In", "In", "In", "In", "In", "In", "In", "In", "Sb", "Sb", "Sb", "Sb", "Sb", "Al", "Al", "Al", "Al", "Al", "Sb", "Sb", "Sb", "Sb", "Sb", "Ga", "Ga", "Ga", "Ga", "Ga", "Sb", "Sb", "Sb", "Sb", "Sb", "Al", "Al", "Al", "Al", "Al", "Sb", "Sb", "Sb", "Sb", "Sb", "Ga", "Ga", "Ga", "Ga", "Ga", "Sb", "Sb", "Sb", "Sb", "Sb", "Al", "Al", "Al", "Al", "Al", "Sb", "Sb", "Sb", "Sb", "Sb", "Ga", "Ga", "Ga", "Ga", "Ga", "Sb", "Sb", "Sb", "Sb", "Sb", "Al", "Al", "Al", "Al", "Al", "Sb", "Sb", "Sb", "Sb", "Sb", "Ga", "Ga", "Ga", "Ga", "Ga", "Sb", "Sb", "Sb", "Sb", "Sb", "In", "In", "In", "In", "In", "In", "In", "In", "In", "In", "In", "In", "In", "In", "In", "In", "In", "In", "In", "In", "In", "In", "In", "In", "In", "In", "In", "In", "In", "In", "In", "In"], "cartesian_positions_angstrom": [[-5.439, 8.352, -16.724], [-3.463, 3.128, -16.187], [1.976, 8.684, -16.34], [-6.522, 5.448, -16.263], [0.509, 5.621, -16.737], [-2.554, 6.629, -16.421], [-3.844, 10.762, -15.766], [-1.151, 9.568, -16.347], [-0.515, 2.522, -15.869], [-0.006, 7.817, -14.092], [-0.014, 0.012, -14.117], [-0.014, 4.774, -13.936], [-4.322, 5.069, -14.13], [-4.315, 8.096, -13.985], [2.133, 8.704, -12.34], [-6.501, 4.403, -12.345], [-2.103, 8.703, -12.324], [-2.248, 4.413, -12.266], [-6.501, 8.71, -12.275], [-2.227, 2.172, -10.813], [-2.145, 10.921, -10.832], [2.243, 6.554, -10.771], [-6.585, 6.531, -10.758], [-2.179, 6.575, -10.718], [-0.01, 10.893, -9.229], [-0.049, 2.174, -9.239], [-4.308, 10.898, -9.238], [-4.387, 6.55, -9.22], [0.038, 6.532, -9.232], [-4.36, 4.367, -7.693], [-4.357, 8.721, -7.689], [-0.001, -0.0, -7.695], [-0.003, 4.357, -7.695], [0.001, 8.705, -7.694], [-6.537, 4.358, -6.152], [2.179, 4.358, -6.152], [2.179, 8.716, -6.152], [-2.179, 4.358, -6.152], [-2.179, 8.716, -6.152], [-2.179, 10.896, -4.608], [-6.537, 6.537, -4.608], [2.179, 6.537, -4.608], [-2.179, 2.179, -4.608], [-2.179, 6.537, -4.608], [-4.358, 2.179, -3.064], [-4.358, 6.537, -3.064], [-4.358, 10.896, -3.064], [0.0, 2.179, -3.064], [0.0, 6.537, -3.064], [-4.358, 4.358, -1.532], [-4.358, 8.716, -1.532], [0.0, 0.0, -1.532], [0.0, 4.358, -1.532], [0.0, 8.716, -1.532], [-6.537, 4.358, 0.0], [2.179, 4.358, 0.0], [2.179, 8.716, 0.0], [-2.179, 4.358, 0.0], [-2.179, 8.716, 0.0], [-2.179, 10.896, 1.544], [-6.537, 6.537, 1.544], [2.179, 6.537, 1.544], [-2.179, 2.179, 1.544], [-2.179, 6.537, 1.544], [-4.358, 2.179, 3.088], [-4.358, 6.537, 3.088], [-4.358, 10.896, 3.088], [0.0, 2.179, 3.088], [0.0, 6.537, 3.088], [-4.358, 4.358, 4.62], [-4.358, 8.716, 4.62], [0.0, 0.0, 4.62], [0.0, 4.358, 4.62], [0.0, 8.716, 4.62], [-6.537, 4.358, 6.152], [2.179, 4.358, 6.152], [2.179, 8.716, 6.152], [-2.179, 4.358, 6.152], [-2.179, 8.716, 6.152], [-2.186, 10.895, 7.692], [-6.55, 6.535, 7.694], [2.169, 6.536, 7.692], [-2.182, 2.179, 7.687], [-2.175, 6.54, 7.693], [-0.003, 6.571, 9.236], [-0.013, 2.136, 9.227], [-4.365, 10.848, 9.236], [-4.362, 2.215, 9.231], [-4.36, 6.531, 9.237], [-0.021, 4.347, 10.715], [0.001, 8.78, 10.782], [-4.364, 13.009, 10.776], [-4.339, 8.68, 10.817], [-4.372, 4.378, 10.81], [2.18, 8.715, 12.316], [-2.16, 4.394, 12.296], [-6.581, 8.663, 12.268], [-2.148, 8.698, 12.345], [-6.564, 4.37, 12.325], [1.621, 6.489, 13.967], [-1.581, 2.208, 13.988], [-1.342, 6.522, 14.026], [-7.33, 6.547, 14.025], [-2.2, 10.904, 14.147], [-4.638, 10.29, 15.786], [-4.167, 3.041, 15.806], [-0.076, 4.24, 16.292], [-5.674, 7.453, 16.277], [-3.026, 5.825, 16.305], [-1.203, 8.861, 16.365], [-7.481, 4.384, 16.309], [-1.726, 1.314, 16.812], [1.357, 7.186, 16.847], [-5.222, 5.126, 18.39], [-2.339, 3.702, 18.806], [0.598, 2.051, 18.833], [-1.895, 10.938, 18.676], [0.792, 9.462, 19.231], [3.789, 7.509, 18.695], [-3.64, 8.373, 18.411], [-1.042, 6.534, 18.763], [1.982, 4.818, 18.895], [-7.508, 4.152, 21.096], [-4.517, 3.133, 21.189], [-1.299, 1.844, 21.457], [-4.536, 9.809, 21.198], [-1.696, 8.412, 21.375], [1.321, 7.238, 21.206], [-6.688, 7.277, 21.673], [-3.904, 6.22, 20.927], [-0.486, 4.822, 21.306]]}, "structure_relaxed_in_r2scan": {"lattice_angstrom": [[4.358, 8.716, 0.0], [-8.716, 4.358, 0.0], [0.006, 4.007, 40.159]], "species": ["In", "In", "In", "In", "In", "In", "In", "In", "In", "In", "In", "In", "In", "In", "Sb", "Sb", "Sb", "Sb", "Sb", "Al", "Al", "Al", "Al", "Al", "Sb", "Sb", "Sb", "Sb", "Sb", "Ga", "Ga", "Ga", "Ga", "Ga", "Sb", "Sb", "Sb", "Sb", "Sb", "Al", "Al", "Al", "Al", "Al", "Sb", "Sb", "Sb", "Sb", "Sb", "Ga", "Ga", "Ga", "Ga", "Ga", "Sb", "Sb", "Sb", "Sb", "Sb", "Al", "Al", "Al", "Al", "Al", "Sb", "Sb", "Sb", "Sb", "Sb", "Ga", "Ga", "Ga", "Ga", "Ga", "Sb", "Sb", "Sb", "Sb", "Sb", "Al", "Al", "Al", "Al", "Al", "Sb", "Sb", "Sb", "Sb", "Sb", "Ga", "Ga", "Ga", "Ga", "Ga", "Sb", "Sb", "Sb", "Sb", "Sb", "In", "In", "In", "In", "In", "In", "In", "In", "In", "In", "In", "In", "In", "In", "In", "In", "In", "In", "In", "In", "In", "In", "In", "In", "In", "In", "In", "In", "In", "In", "In", "In"], "cartesian_positions_angstrom": [[-5.222, 8.372, -16.823], [-3.381, 3.268, -16.25], [1.972, 8.598, -16.258], [-6.514, 5.467, -16.265], [0.619, 5.551, -16.768], [-2.419, 6.689, -16.432], [-3.722, 10.86, -15.765], [-1.055, 9.625, -16.394], [-0.492, 2.492, -15.771], [-0.007, 7.759, -14.04], [-0.045, 0.041, -14.045], [-0.025, 4.786, -13.909], [-4.373, 5.101, -14.109], [-4.388, 8.095, -13.998], [2.105, 8.673, -12.294], [-6.512, 4.389, -12.322], [-2.145, 8.702, -12.369], [-2.283, 4.39, -12.283], [-6.524, 8.699, -12.247], [-2.239, 2.166, -10.791], [-2.159, 10.896, -10.817], [2.227, 6.532, -10.729], [-6.59, 6.52, -10.728], [-2.201, 6.568, -10.744], [-0.023, 10.892, -9.214], [-0.057, 2.176, -9.22], [-4.314, 10.892, -9.214], [-4.383, 6.544, -9.204], [0.005, 6.531, -9.222], [-4.36, 4.363, -7.684], [-4.356, 8.716, -7.678], [-0.0, 0.001, -7.686], [-0.007, 4.358, -7.687], [-0.0, 8.705, -7.687], [-6.537, 4.358, -6.152], [2.179, 4.358, -6.152], [2.179, 8.716, -6.152], [-2.179, 4.358, -6.152], [-2.179, 8.716, -6.152], [-2.179, 10.896, -4.608], [-6.537, 6.537, -4.608], [2.179, 6.537, -4.608], [-2.179, 2.179, -4.608], [-2.179, 6.537, -4.608], [-4.358, 2.179, -3.064], [-4.358, 6.537, -3.064], [-4.358, 10.896, -3.064], [0.0, 2.179, -3.064], [0.0, 6.537, -3.064], [-4.358, 4.358, -1.532], [-4.358, 8.716, -1.532], [0.0, 0.0, -1.532], [0.0, 4.358, -1.532], [0.0, 8.716, -1.532], [-6.537, 4.358, 0.0], [2.179, 4.358, 0.0], [2.179, 8.716, 0.0], [-2.179, 4.358, 0.0], [-2.179, 8.716, 0.0], [-2.179, 10.896, 1.544], [-6.537, 6.537, 1.544], [2.179, 6.537, 1.544], [-2.179, 2.179, 1.544], [-2.179, 6.537, 1.544], [-4.358, 2.179, 3.088], [-4.358, 6.537, 3.088], [-4.358, 10.896, 3.088], [0.0, 2.179, 3.088], [0.0, 6.537, 3.088], [-4.358, 4.358, 4.62], [-4.358, 8.716, 4.62], [0.0, 0.0, 4.62], [0.0, 4.358, 4.62], [0.0, 8.716, 4.62], [-6.537, 4.358, 6.152], [2.179, 4.358, 6.152], [2.179, 8.716, 6.152], [-2.179, 4.358, 6.152], [-2.179, 8.716, 6.152], [-2.184, 10.895, 7.692], [-6.547, 6.533, 7.696], [2.169, 6.531, 7.695], [-2.177, 2.18, 7.687], [-2.167, 6.538, 7.693], [-0.001, 6.549, 9.246], [-0.01, 2.149, 9.232], [-4.365, 10.836, 9.231], [-4.358, 2.211, 9.223], [-4.353, 6.518, 9.227], [-0.024, 4.341, 10.749], [-0.008, 8.769, 10.749], [-4.372, 13.008, 10.738], [-4.354, 8.66, 10.787], [-4.35, 4.37, 10.791], [2.17, 8.71, 12.271], [-2.172, 4.382, 12.342], [-6.56, 8.648, 12.283], [-2.159, 8.671, 12.3], [-6.564, 4.366, 12.263], [1.664, 6.505, 13.95], [-1.539, 2.146, 13.978], [-1.289, 6.539, 14.002], [-7.326, 6.5, 13.983], [-2.192, 10.892, 14.047], [-4.59, 10.316, 15.776], [-4.197, 3.15, 15.625], [-0.04, 4.28, 16.346], [-5.686, 7.464, 16.258], [-2.955, 5.828, 16.359], [-1.231, 8.885, 16.273], [-7.45, 4.408, 16.268], [-1.803, 1.384, 16.853], [1.334, 7.226, 16.838], [-5.211, 5.206, 18.485], [-2.337, 3.793, 18.884], [0.552, 2.0, 18.839], [-1.748, 10.943, 18.613], [0.889, 9.469, 19.396], [3.805, 7.451, 18.715], [-3.651, 8.417, 18.39], [-1.009, 6.642, 18.87], [1.915, 4.766, 19.027], [-7.446, 4.066, 21.013], [-4.437, 3.218, 21.237], [-1.216, 1.832, 21.494], [-4.497, 9.797, 21.241], [-1.643, 8.454, 21.43], [1.424, 7.094, 21.267], [-6.75, 7.291, 21.734], [-3.921, 6.352, 21.025], [-0.732, 4.917, 21.499]]}}, {"contact_face": "(100)", "contact_strains_percent": [0.2, -2.6], "area_angstrom2": 95.0, "formula": "Al20Ga20In48Sb45", "electron_barrier_eV": 0.7, "hole_barrier_eV": 0.15, "interface_energy_J_per_m2": 0.26, "k_mesh": [4, 4, 1], "largest_force_eV_per_angstrom": 0.055, "relaxation_settled": true, "thickest_mixed_layer_angstrom": 0.0, "contact_atoms": 48, "contact_atoms_over_3.6_angstrom_from_the_semiconductors": 38, "structure_from_the_learned_potential": {"lattice_angstrom": [[4.358, 8.716, 0.0], [-8.716, 4.358, 0.0], [-0.339, 4.769, 40.854]], "species": ["In", "In", "In", "In", "In", "In", "In", "In", "In", "In", "In", "In", "In", "In", "In", "In", "In", "In", "Sb", "Sb", "Sb", "Sb", "Sb", "Al", "Al", "Al", "Al", "Al", "Sb", "Sb", "Sb", "Sb", "Sb", "Ga", "Ga", "Ga", "Ga", "Ga", "Sb", "Sb", "Sb", "Sb", "Sb", "Al", "Al", "Al", "Al", "Al", "Sb", "Sb", "Sb", "Sb", "Sb", "Ga", "Ga", "Ga", "Ga", "Ga", "Sb", "Sb", "Sb", "Sb", "Sb", "Al", "Al", "Al", "Al", "Al", "Sb", "Sb", "Sb", "Sb", "Sb", "Ga", "Ga", "Ga", "Ga", "Ga", "Sb", "Sb", "Sb", "Sb", "Sb", "Al", "Al", "Al", "Al", "Al", "Sb", "Sb", "Sb", "Sb", "Sb", "Ga", "Ga", "Ga", "Ga", "Ga", "Sb", "Sb", "Sb", "Sb", "Sb", "In", "In", "In", "In", "In", "In", "In", "In", "In", "In", "In", "In", "In", "In", "In", "In", "In", "In", "In", "In", "In", "In", "In", "In", "In", "In", "In", "In", "In", "In"], "cartesian_positions_angstrom": [[-3.403, 5.896, -22.036], [0.992, 10.407, -19.901], [0.355, 7.324, -18.699], [-6.192, 6.45, -17.277], [-4.484, 9.15, -17.169], [-3.064, 12.124, -16.743], [-2.143, 3.806, -17.401], [1.95, 9.186, -16.731], [-0.286, 11.065, -16.018], [-1.14, 6.419, -16.06], [1.859, 6.239, -15.96], [-8.662, 6.18, -15.551], [-3.95, 6.816, -15.386], [-0.109, 8.643, -14.249], [0.053, 4.319, -14.159], [-4.337, 9.404, -14.004], [-4.392, 4.355, -14.012], [-4.344, 12.341, -13.97], [2.098, 8.684, -12.396], [-2.132, 4.354, -12.325], [-2.154, 8.77, -12.271], [-6.524, 8.743, -12.3], [-6.558, 4.36, -12.24], [-2.192, 6.541, -10.802], [-2.15, 2.149, -10.83], [-6.544, 6.562, -10.774], [2.122, 6.56, -10.781], [-2.126, 10.915, -10.713], [-0.004, 2.172, -9.235], [-4.36, 6.541, -9.237], [-4.374, 10.9, -9.253], [-0.032, 6.544, -9.218], [-4.299, 2.176, -9.212], [-4.352, 4.364, -7.693], [-4.361, 8.728, -7.702], [-0.001, -0.011, -7.699], [-0.008, 4.355, -7.697], [0.001, 8.716, -7.684], [-6.537, 4.358, -6.152], [2.179, 4.358, -6.152], [2.179, 8.716, -6.152], [-2.179, 4.358, -6.152], [-2.179, 8.716, -6.152], [-2.179, 10.896, -4.608], [-6.537, 6.537, -4.608], [2.179, 6.537, -4.608], [-2.179, 2.179, -4.608], [-2.179, 6.537, -4.608], [-4.358, 2.179, -3.064], [-4.358, 6.537, -3.064], [-4.358, 10.896, -3.064], [0.0, 2.179, -3.064], [0.0, 6.537, -3.064], [-4.358, 4.358, -1.532], [-4.358, 8.716, -1.532], [0.0, 0.0, -1.532], [0.0, 4.358, -1.532], [0.0, 8.716, -1.532], [-6.537, 4.358, 0.0], [2.179, 4.358, 0.0], [2.179, 8.716, 0.0], [-2.179, 4.358, 0.0], [-2.179, 8.716, 0.0], [-2.179, 10.896, 1.544], [-6.537, 6.537, 1.544], [2.179, 6.537, 1.544], [-2.179, 2.179, 1.544], [-2.179, 6.537, 1.544], [-4.358, 2.179, 3.088], [-4.358, 6.537, 3.088], [-4.358, 10.896, 3.088], [0.0, 2.179, 3.088], [0.0, 6.537, 3.088], [-4.358, 4.358, 4.62], [-4.358, 8.716, 4.62], [0.0, 0.0, 4.62], [0.0, 4.358, 4.62], [0.0, 8.716, 4.62], [-6.537, 4.358, 6.152], [2.179, 4.358, 6.152], [2.179, 8.716, 6.152], [-2.179, 4.358, 6.152], [-2.179, 8.716, 6.152], [-2.192, 10.898, 7.686], [-6.528, 6.535, 7.686], [2.169, 6.538, 7.702], [-2.18, 2.177, 7.682], [-2.184, 6.537, 7.707], [0.004, 2.124, 9.209], [-4.364, 2.192, 9.205], [-0.004, 6.541, 9.251], [-4.359, 10.903, 9.246], [-4.373, 6.545, 9.257], [-0.004, 8.764, 10.773], [0.018, 4.292, 10.721], [-4.338, 8.737, 10.8], [4.343, 8.706, 10.829], [-4.392, 4.345, 10.78], [2.179, 4.387, 12.281], [-2.149, 8.707, 12.342], [-6.553, 4.273, 12.35], [2.134, 8.73, 12.34], [-2.161, 4.345, 12.218], [1.486, 6.543, 14.016], [-1.461, 6.469, 13.947], [-2.312, 10.806, 14.217], [-6.226, 6.546, 13.977], [-2.298, 2.238, 14.081], [-3.912, 6.09, 15.62], [-4.751, 10.486, 15.746], [0.149, 2.418, 15.572], [-4.499, 3.157, 15.88], [2.127, 4.117, 17.023], [-1.089, 9.052, 16.745], [1.447, 7.439, 16.951], [-1.147, 4.917, 16.563], [-2.401, 1.7, 17.599], [-5.693, 5.324, 18.1], [-3.618, 7.82, 17.995], [-4.178, 13.132, 17.227], [0.205, 5.757, 19.196], [-0.331, 1.032, 20.099], [-5.155, 2.597, 19.259], [2.593, 7.028, 20.421], [-1.362, 8.522, 20.133], [1.864, 3.185, 19.953], [-2.547, 4.251, 19.223], [-3.156, 11.386, 21.944], [1.296, 9.407, 21.824], [-5.264, 8.868, 22.15], [-0.497, 6.501, 22.167], [-6.419, 5.617, 22.475], [-1.018, 3.494, 21.8]]}, "structure_relaxed_in_r2scan": {"lattice_angstrom": [[4.358, 8.716, 0.0], [-8.716, 4.358, 0.0], [-0.385, 5.067, 41.02]], "species": ["In", "In", "In", "In", "In", "In", "In", "In", "In", "In", "In", "In", "In", "In", "In", "In", "In", "In", "Sb", "Sb", "Sb", "Sb", "Sb", "Al", "Al", "Al", "Al", "Al", "Sb", "Sb", "Sb", "Sb", "Sb", "Ga", "Ga", "Ga", "Ga", "Ga", "Sb", "Sb", "Sb", "Sb", "Sb", "Al", "Al", "Al", "Al", "Al", "Sb", "Sb", "Sb", "Sb", "Sb", "Ga", "Ga", "Ga", "Ga", "Ga", "Sb", "Sb", "Sb", "Sb", "Sb", "Al", "Al", "Al", "Al", "Al", "Sb", "Sb", "Sb", "Sb", "Sb", "Ga", "Ga", "Ga", "Ga", "Ga", "Sb", "Sb", "Sb", "Sb", "Sb", "Al", "Al", "Al", "Al", "Al", "Sb", "Sb", "Sb", "Sb", "Sb", "Ga", "Ga", "Ga", "Ga", "Ga", "Sb", "Sb", "Sb", "Sb", "Sb", "In", "In", "In", "In", "In", "In", "In", "In", "In", "In", "In", "In", "In", "In", "In", "In", "In", "In", "In", "In", "In", "In", "In", "In", "In", "In", "In", "In", "In", "In"], "cartesian_positions_angstrom": [[-3.629, 5.185, -22.41], [1.092, 10.163, -19.691], [0.406, 7.099, -18.839], [-6.141, 6.438, -17.345], [-4.61, 9.173, -16.958], [-3.031, 11.984, -16.757], [-1.859, 3.742, -17.489], [2.046, 9.099, -16.852], [-0.123, 11.098, -16.054], [-1.313, 6.514, -16.223], [1.655, 6.198, -16.077], [-8.642, 6.214, -15.679], [-4.068, 6.779, -15.284], [-0.053, 8.585, -14.293], [0.047, 4.378, -14.198], [-4.377, 9.436, -13.904], [-4.402, 4.268, -13.92], [-4.364, 12.386, -14.01], [2.104, 8.701, -12.389], [-2.104, 4.369, -12.312], [-2.122, 8.776, -12.317], [-6.578, 8.757, -12.269], [-6.613, 4.38, -12.23], [-2.181, 6.567, -10.793], [-2.14, 2.164, -10.809], [-6.54, 6.574, -10.746], [2.119, 6.58, -10.754], [-2.13, 10.915, -10.72], [-0.001, 2.179, -9.208], [-4.35, 6.55, -9.225], [-4.369, 10.9, -9.238], [-0.032, 6.561, -9.196], [-4.304, 2.19, -9.21], [-4.349, 4.371, -7.686], [-4.36, 8.731, -7.691], [0.001, -0.009, -7.686], [-0.008, 4.366, -7.684], [0.001, 8.734, -7.673], [-6.537, 4.358, -6.152], [2.179, 4.358, -6.152], [2.179, 8.716, -6.152], [-2.179, 4.358, -6.152], [-2.179, 8.716, -6.152], [-2.179, 10.896, -4.608], [-6.537, 6.537, -4.608], [2.179, 6.537, -4.608], [-2.179, 2.179, -4.608], [-2.179, 6.537, -4.608], [-4.358, 2.179, -3.064], [-4.358, 6.537, -3.064], [-4.358, 10.896, -3.064], [0.0, 2.179, -3.064], [0.0, 6.537, -3.064], [-4.358, 4.358, -1.532], [-4.358, 8.716, -1.532], [0.0, 0.0, -1.532], [0.0, 4.358, -1.532], [0.0, 8.716, -1.532], [-6.537, 4.358, 0.0], [2.179, 4.358, 0.0], [2.179, 8.716, 0.0], [-2.179, 4.358, 0.0], [-2.179, 8.716, 0.0], [-2.179, 10.896, 1.544], [-6.537, 6.537, 1.544], [2.179, 6.537, 1.544], [-2.179, 2.179, 1.544], [-2.179, 6.537, 1.544], [-4.358, 2.179, 3.088], [-4.358, 6.537, 3.088], [-4.358, 10.896, 3.088], [0.0, 2.179, 3.088], [0.0, 6.537, 3.088], [-4.358, 4.358, 4.62], [-4.358, 8.716, 4.62], [0.0, 0.0, 4.62], [0.0, 4.358, 4.62], [0.0, 8.716, 4.62], [-6.537, 4.358, 6.152], [2.179, 4.358, 6.152], [2.179, 8.716, 6.152], [-2.179, 4.358, 6.152], [-2.179, 8.716, 6.152], [-2.188, 10.9, 7.685], [-6.532, 6.534, 7.69], [2.163, 6.539, 7.706], [-2.188, 2.176, 7.68], [-2.188, 6.539, 7.708], [-0.007, 2.132, 9.205], [-4.367, 2.192, 9.212], [-0.014, 6.547, 9.259], [-4.356, 10.911, 9.239], [-4.376, 6.561, 9.264], [-0.011, 8.767, 10.779], [-0.006, 4.295, 10.71], [-4.351, 8.756, 10.796], [4.328, 8.714, 10.804], [-4.386, 4.354, 10.762], [2.145, 4.439, 12.257], [-2.172, 8.729, 12.344], [-6.563, 4.304, 12.311], [2.131, 8.693, 12.342], [-2.173, 4.317, 12.227], [1.365, 6.536, 14.043], [-1.55, 6.476, 13.936], [-2.338, 10.86, 14.181], [-6.141, 6.584, 13.898], [-2.342, 2.185, 14.082], [-3.938, 6.098, 15.715], [-4.85, 10.73, 15.591], [0.218, 2.257, 15.582], [-4.524, 3.193, 15.772], [2.51, 3.949, 16.84], [-1.263, 9.346, 17.076], [1.181, 7.529, 16.983], [-1.139, 4.811, 16.524], [-2.514, 1.922, 17.633], [-6.172, 5.353, 17.946], [-3.354, 7.289, 18.378], [-4.618, 13.098, 17.422], [0.442, 5.403, 19.11], [0.148, 0.723, 20.314], [-5.191, 2.912, 19.208], [2.564, 6.955, 20.515], [-1.236, 8.804, 20.32], [2.261, 3.158, 20.106], [-2.515, 4.388, 19.42], [-3.011, 11.26, 21.532], [1.546, 9.615, 21.691], [-5.133, 9.044, 22.403], [-0.422, 6.539, 22.146], [-6.56, 5.573, 22.789], [-0.672, 3.443, 21.63]]}}, {"contact_face": "(211)", "contact_strains_percent": [5.2, -4.3], "area_angstrom2": 57.0, "formula": "Al12Ga12In27Sb27", "electron_barrier_eV": 0.58, "hole_barrier_eV": 0.27, "interface_energy_J_per_m2": 0.25, "k_mesh": [4, 4, 1], "largest_force_eV_per_angstrom": 0.065, "relaxation_settled": true, "thickest_mixed_layer_angstrom": 0.0, "contact_atoms": 27, "contact_atoms_over_3.6_angstrom_from_the_semiconductors": 21, "structure_from_the_learned_potential": {"lattice_angstrom": [[4.358, 4.358, 0.0], [-8.716, 4.358, 0.0], [4.66, 0.133, 39.795]], "species": ["In", "In", "In", "In", "In", "In", "In", "In", "In", "Sb", "Sb", "Sb", "Al", "Al", "Al", "Sb", "Sb", "Sb", "Ga", "Ga", "Ga", "Sb", "Sb", "Sb", "Al", "Al", "Al", "Sb", "Sb", "Sb", "Ga", "Ga", "Ga", "Sb", "Sb", "Sb", "Al", "Al", "Al", "Sb", "Sb", "Sb", "Ga", "Ga", "Ga", "Sb", "Sb", "Sb", "Al", "Al", "Al", "Sb", "Sb", "Sb", "Ga", "Ga", "Ga", "Sb", "Sb", "Sb", "In", "In", "In", "In", "In", "In", "In", "In", "In", "In", "In", "In", "In", "In", "In", "In", "In", "In"], "cartesian_positions_angstrom": [[2.648, 5.141, -17.309], [-3.036, 7.86, -16.885], [-0.138, 6.248, -16.79], [-2.887, 4.88, -16.225], [0.002, 2.685, -15.729], [-5.729, 6.062, -15.463], [-4.448, 8.677, -14.303], [-4.3, 3.574, -13.97], [-0.041, 4.939, -13.916], [-6.601, 4.336, -12.417], [2.227, 4.404, -12.302], [-2.21, 4.363, -12.208], [-6.528, 6.519, -10.848], [-2.246, 6.584, -10.764], [-2.112, 2.177, -10.719], [-4.368, 2.183, -9.265], [-4.395, 6.54, -9.219], [0.057, 2.178, -9.208], [-4.358, 4.344, -7.698], [-0.001, -0.003, -7.682], [-0.001, 4.378, -7.696], [-6.537, 4.358, -6.152], [2.179, 4.358, -6.152], [-2.179, 4.358, -6.152], [-2.179, 6.537, -4.608], [-6.537, 6.537, -4.608], [-2.179, 2.179, -4.608], [-4.358, 2.179, -3.064], [-4.358, 6.537, -3.064], [0.0, 2.179, -3.064], [-4.358, 4.358, -1.532], [0.0, 0.0, -1.532], [0.0, 4.358, -1.532], [-6.537, 4.358, 0.0], [2.179, 4.358, 0.0], [-2.179, 4.358, 0.0], [-2.179, 6.537, 1.544], [-6.537, 6.537, 1.544], [-2.179, 2.179, 1.544], [-4.358, 2.179, 3.088], [-4.358, 6.537, 3.088], [0.0, 2.179, 3.088], [-4.358, 4.358, 4.62], [0.0, 0.0, 4.62], [0.0, 4.358, 4.62], [-6.537, 4.358, 6.152], [2.179, 4.358, 6.152], [-2.179, 4.358, 6.152], [-2.156, 6.54, 7.697], [-6.534, 6.537, 7.681], [-2.22, 2.176, 7.696], [-0.009, 2.163, 9.195], [-4.352, 6.552, 9.212], [-4.368, 2.176, 9.295], [0.005, 0.008, 10.763], [-0.006, 4.284, 10.788], [-4.366, 4.422, 10.797], [2.178, 4.363, 12.28], [-6.544, 4.315, 12.305], [-2.18, 4.345, 12.352], [-1.555, 6.512, 14.095], [-2.915, 2.146, 14.019], [-6.479, 6.513, 14.054], [-4.097, 6.737, 15.614], [0.075, 3.756, 15.391], [-2.312, 4.6, 16.99], [-7.893, 5.247, 16.583], [-2.083, 1.511, 16.739], [-5.235, 3.85, 16.542], [-4.345, 6.95, 18.6], [1.194, 3.667, 18.495], [-0.768, 6.32, 18.845], [-3.718, 4.318, 20.098], [-6.927, 5.146, 19.557], [-1.42, 2.247, 19.649], [-0.171, 4.727, 21.281], [-2.533, 6.934, 21.439], [-5.566, 8.256, 21.102]]}, "structure_relaxed_in_r2scan": {"lattice_angstrom": [[4.358, 4.358, 0.0], [-8.716, 4.358, 0.0], [4.439, 0.121, 39.648]], "species": ["In", "In", "In", "In", "In", "In", "In", "In", "In", "Sb", "Sb", "Sb", "Al", "Al", "Al", "Sb", "Sb", "Sb", "Ga", "Ga", "Ga", "Sb", "Sb", "Sb", "Al", "Al", "Al", "Sb", "Sb", "Sb", "Ga", "Ga", "Ga", "Sb", "Sb", "Sb", "Al", "Al", "Al", "Sb", "Sb", "Sb", "Ga", "Ga", "Ga", "Sb", "Sb", "Sb", "Al", "Al", "Al", "Sb", "Sb", "Sb", "Ga", "Ga", "Ga", "Sb", "Sb", "Sb", "In", "In", "In", "In", "In", "In", "In", "In", "In", "In", "In", "In", "In", "In", "In", "In", "In", "In"], "cartesian_positions_angstrom": [[2.657, 4.937, -17.17], [-2.672, 7.989, -16.747], [0.045, 6.318, -16.689], [-2.795, 5.061, -16.129], [0.025, 2.663, -15.774], [-5.66, 6.157, -15.458], [-4.565, 8.712, -14.288], [-4.329, 3.612, -14.023], [-0.096, 4.908, -13.938], [-6.647, 4.306, -12.46], [2.142, 4.407, -12.272], [-2.252, 4.32, -12.206], [-6.56, 6.493, -10.855], [-2.264, 6.561, -10.775], [-2.14, 2.168, -10.68], [-4.396, 2.177, -9.24], [-4.418, 6.532, -9.228], [0.044, 2.164, -9.197], [-4.364, 4.347, -7.692], [-0.004, -0.014, -7.679], [0.0, 4.366, -7.689], [-6.537, 4.358, -6.152], [2.179, 4.358, -6.152], [-2.179, 4.358, -6.152], [-2.179, 6.537, -4.608], [-6.537, 6.537, -4.608], [-2.179, 2.179, -4.608], [-4.358, 2.179, -3.064], [-4.358, 6.537, -3.064], [0.0, 2.179, -3.064], [-4.358, 4.358, -1.532], [0.0, 0.0, -1.532], [0.0, 4.358, -1.532], [-6.537, 4.358, 0.0], [2.179, 4.358, 0.0], [-2.179, 4.358, 0.0], [-2.179, 6.537, 1.544], [-6.537, 6.537, 1.544], [-2.179, 2.179, 1.544], [-4.358, 2.179, 3.088], [-4.358, 6.537, 3.088], [0.0, 2.179, 3.088], [-4.358, 4.358, 4.62], [0.0, 0.0, 4.62], [0.0, 4.358, 4.62], [-6.537, 4.358, 6.152], [2.179, 4.358, 6.152], [-2.179, 4.358, 6.152], [-2.172, 6.541, 7.707], [-6.549, 6.538, 7.69], [-2.224, 2.176, 7.706], [-0.025, 2.172, 9.213], [-4.371, 6.568, 9.226], [-4.381, 2.179, 9.302], [-0.018, 0.022, 10.778], [-0.027, 4.292, 10.794], [-4.383, 4.428, 10.787], [2.146, 4.4, 12.298], [-6.562, 4.364, 12.302], [-2.218, 4.351, 12.358], [-1.615, 6.552, 14.05], [-2.987, 2.172, 14.044], [-6.497, 6.556, 14.089], [-4.086, 6.78, 15.623], [-0.036, 3.874, 15.391], [-2.443, 4.543, 17.171], [-7.952, 5.359, 16.6], [-2.123, 1.493, 16.747], [-5.328, 3.873, 16.458], [-4.106, 6.974, 18.62], [1.425, 3.468, 18.435], [-0.482, 6.27, 18.675], [-3.728, 4.314, 20.132], [-6.579, 4.955, 19.366], [-1.428, 2.283, 19.584], [0.011, 4.632, 21.108], [-2.449, 6.741, 21.356], [-5.508, 8.34, 21.121]]}}], "notes_on_the_results": {"notes": ["in cells 1, 2, 3 and 4 the two interfaces together are rich in the semiconductor's anions, as the search could choose among a face's endings and add atoms; a real contact with fewer to draw on could have another barrier", "in 1 of its 4 cells the two crystals have mixed, so the interface isn't abrupt: the barrier there is that of the mixed layer found, and not of the contact's own crystal and face, and the interface energy includes the heat of that reaction, as far as this thin cell and short search let it go", "the search could add or remove atoms at the chemical potentials given, as if from a reservoir, and the interface energy includes what that gained; had the two crystals been their only source, with pure elements left over or the alloy's proportions shifted, the same cells would give 0.39 J/m², or less if those elements reacted in turn", "in cell 3 the thin contact has sheared, changed its structure or lost its order, as most atoms in its middle have left its crystal's sites, and the interface energy includes what that gained", "the learned potential has this contact's own cell up to 4% from r²SCAN's, so its choice of cells, and the strain energy that the interface energy rests on, are less sure", "along (001) this ordered alloy is a stack of pure planes, and the search tried only three of each face's four endings, so which parent compound's layer meets the contact, and a surplus of up to a plane, may come from that limit or from only a slight preference"]}, "run_times": ["structure search with the learned potential PET-MAD, 5 runs (56 to 133 atoms): 260 to 570 s each on 16 vCPUs (AMD EPYC, Intel Xeon).", "r²SCAN relaxation in our DFT code, 4 runs (56 to 133 atoms): 100 to 578 s each on 16 vCPUs (AMD EPYC, Intel Xeon).", "r²SCAN single point in our DFT code (56 atoms): 197 s on 16 vCPUs (Intel Xeon).", "r²SCAN single point in our DFT code, 2 runs (131 to 133 atoms): 168 to 238 s each on 60 vCPUs (AMD EPYC, Intel Xeon).", "r²SCAN single point in our DFT code (78 atoms): 95 s on 16 vCPUs (AMD EPYC)."]}